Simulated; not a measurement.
{"formula": "Cs2MnBr2Cl4", "space_group": "I4/mmm", "property": "relaxed structure and formation energy", "method": {"name": "r²SCAN+U+rVV10 (U = 1.7 eV on Mn)", "program": "dft", "known_error": "On oxides and halides with a U in our tests, it missed measured formation enthalpies by 0.03 eV per atom and volumes by 2% on average. Its competing phases and elements may have used any of our builds. Put on one zero, their energies agreed within 0.13 meV per atom in nine of ten, but about one magnetic run in fifty ended in another state."}, "notes": ["A learned potential took the relaxation's first steps, and DFT finished it. No distortion of lower symmetry was looked for, except any that an order of spins or orbitals brings, so the crystal may be unstable against one.", "The hull is built from a list of measured and predicted phases of these elements, in the same method. Most of those were relaxed by a learned potential and then loosely by DFT, which in a few left the potential's cell as it was.", "The energies of the metals with a U, and of O₂, F₂ and Cl₂, each have a shift that is fitted to measured formation enthalpies.", "The formation energy is relative to bcc Cs, Mn's fitted energy, solid Br₂ and Cl₂'s fitted energy.", "Our list of phases has no other structure of this formula, so none was compared.", "Its gap is called direct or indirect in the zone of the magnetic cell, which is twice as large as the crystal's primitive cell and folds its bands.", "In our tests on five chlorides and bromides, the gap in r²SCAN with a U was up to 1.5 eV too narrow.", "r²SCAN+U+rVV10 can choose the wrong magnetic order, or give one to a crystal that really has none."], "structure": {"cell": {"a": 7.393, "c": 9.857}, "sites": [["Cs", "4d", 0, 0.5, 0.25], ["Mn", "2a", 0, 0, 0], ["Br", "4e", 0, 0, 0.2524], ["Cl", "8h", 0.2198, 0.2198, 0]], "relaxed_in": "r²SCAN+U+rVV10 (U = 1.7 eV on Mn)", "before_relaxation": {"source": "a calculated one, made by putting other elements into a structure from the Materials Project or the Crystallography Open Database and relaxing it with the learned potential PET-OMat", "space_group": "I4/mmm", "cell": {"a": 7.642, "c": 10.379}, "sites": [["Cs", "4d", 0, 0.5, 0.25], ["Mn", "2a", 0, 0, 0], ["Br", "4e", 0, 0, 0.2388], ["Cl", "8h", 0.2117, 0.2117, 0]]}}, "values": {"formation_energy_eV_per_atom": -1.594, "energy_above_hull_meV_per_atom": 41, "band_gap_eV": 0.88, "gap_is_direct": true, "least_direct_gap_eV": 0.88, "density_g_per_cm3": 3.84, "volume_Å3_per_atom": 29.93, "magnetic_order": "antiferromagnetic", "kind_of_order_is_decided_in_this_method": true, "net_moment_μB_per_formula_unit": 0.0, "dimensions_of_bonding": 3, "is_polar": false, "nearest_neighbours_Å": {"Mn–Cl": 2.3, "Mn–Br": 2.49, "Cs–Cl": 3.61}, "neighbours": {"Cs": "8 Cl at 3.61 Å and 4 Br at 3.70 Å [CsCl₈Br₄ cuboctahedron]", "Mn": "4 Cl at 2.30 Å and 2 Br at 2.49 Å [MnCl₄Br₂ octahedron]", "Br": "1 Mn at 2.49 Å and 4 Cs at 3.70 Å", "Cl": "1 Mn at 2.30 Å and 4 Cs at 3.61 Å"}, "lowest_mixture_of_other_formulas": [{"formula": "CsMnCl3", "space_group": "R-3m", "share_of_atoms": 0.556, "formation_energy_eV_per_atom": -1.982, "structure_is_from": "the Materials Project"}, {"formula": "CsBr2Cl", "space_group": "Pnma", "share_of_atoms": 0.444, "formation_energy_eV_per_atom": -1.2, "structure_is_by_analogy": true}], "energy_above_that_mixture_meV_per_atom": 41}, "notes_on_the_results": {"notes": ["Occupations of the d shells' natural orbitals, out of 1 for each spin, with U = 1.7 eV on Mn: Mn, majority 1.00 × 3, 0.71, 0.64 and minority 0.30 × 2, 0.09, 0.08 × 2."]}, "run_times": {"relaxation_and_ground_state": ["r²SCAN+U+rVV10 single point, 5 runs (spin-polarised): from 7 s (9 atoms, 4×4×4 k-mesh, light settings) to 11 s (9 atoms, 144 k-points) on 4 vCPUs, summing to 45 s.", "r²SCAN+U+rVV10 single point, 4 runs (spin-polarised): from 5 s (18 atoms, 32 k-points, light settings) to 18 s (18 atoms, 72 k-points) on 16 vCPUs, summing to 46 s.", "r²SCAN+U+rVV10 relaxation (9 atoms, 3×3×3 k-mesh, spin-polarised, 6 steps): 16 s on 4 vCPUs (Intel Xeon).", "r²SCAN+U+rVV10 relaxation (9 atoms, 75 k-points, spin-polarised, 2 steps): 6 s on 16 vCPUs (Intel Xeon).", "r²SCAN+U+rVV10 single point with band energies, 2 runs (18 atoms, 72 k-points, spin-polarised): 20 s (bands at 17 k-points) and 34 s (bands at 46 k-points) on 16 vCPUs (Intel Xeon).", "Together these used 32 vCPU-minutes."]}}